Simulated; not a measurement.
{"formula": "Ca4ScPd5", "space_group": "P4/mmm", "property": "optical response and colour of a metal", "method": {"name": "r²SCAN", "program": "dft", "known_error": "In our tests on 21 metals, its reflectance near 633 nm missed the measured one by 4 percentage points in the median, but by 19 to 28 in copper, TiN and AuAl₂, and in an earlier test by 38 in VN."}, "notes": ["The spectrum is that of independent particles, without local fields or spin–orbit coupling. The free electrons' damping isn't calculated, but taken as 0.1 eV. The transitions between bands are smeared by 0.1 eV, and their lifetimes, which would smooth peaks and dips, are left out.", "A reflectance is a flat surface's at normal incidence, and the colour is that of its mirror reflection in daylight. They and ε are means over polarisations. The film is free-standing and has that mean ε, and the sunlight is AM1.5G. The sphere is far smaller than the wavelength, and a value for a range is a mean over photon energy.", "The lowest plasmon is taken as the first energy at which ε₁ rises through zero with an ε₂ under 2, or under 5 if that zero is sharp. The strongest peak of energy loss can lie far higher. Over 8 eV ε₁ often grazes zero, so the plasmon can be many eV wide, and another zero could have counted. Its energy hasn't been tested against measurement."], "structure": {"cell": {"a": 3.42, "c": 17.738}, "sites": [["Ca", "2g", 0, 0, 0.1955], ["Ca", "2g", 0, 0, 0.3984], ["Sc", "1a", 0, 0, 0], ["Pd", "1d", 0.5, 0.5, 0.5], ["Pd", "2h", 0.5, 0.5, 0.0828], ["Pd", "2h", 0.5, 0.5, 0.2962]], "relaxed_in": "r²SCAN", "starting_structure": "a calculated one from the Alexandria database"}, "values": {"unscreened_plasma_energy_of_free_electrons_eV": 4.45, "least_unscreened_plasma_energy_over_polarisations_eV": 3.9, "polarisation_of_plasmon_and_onset": "across c", "lowest_plasmon_eV": 9.92, "interband_onset_eV": null, "reflectance_percent": {"450 nm": 44, "550 nm": 62, "633 nm": 72, "650 nm": 72}, "permittivity_at_633_nm": {"ε1": -10, "ε2": 8.1}, "interband_ε2": {"0.5 eV": 51, "0.75 eV": 56, "1 eV": 46, "1.25 eV": 29, "1.5 eV": 14, "2 eV": 7.5, "3 eV": 5.3, "5 eV": 5.7}, "plasmonic_quality_−ε1/ε2_at_633_nm": 1.2, "colour_CIELAB": {"L*": 83, "a*": 2, "b*": 17, "C*": 17}, "sunlight_absorbed_by_an_opaque_piece_percent": 32, "daylight_through_a_10_nm_film_percent": 49, "width_of_hyperbolic_range_eV": 0.0, "absorption_of_a_small_sphere_in_water_um2_per_um3": {"400 to 700 nm": 39, "700 to 1350 nm": 4.1}, "mean_interband_ε2_from_800_to_2500_nm": 39}, "ground_state": {"method": "r²SCAN", "program": "dft", "energy_above_hull_meV_per_atom": 12, "magnetic_order": "none"}, "notes_on_the_results": {"notes": ["The free electrons' plasma energy is 4.45 eV (4.7 across c and 3.9 along c). The plasmon is given for light polarised across c, where the crystal conducts best. That polarisation's ε₁ first rises through zero at 3.43 eV, but with an ε₂ of 4.0 that is too damped to count as a plasmon. With such a loss a zero counts only if its width is under a fifth of its energy, and this one's width is 1.87 eV. The lowest zero that is sharp, or has little loss, is the plasmon at 9.92 eV.", "Up to 8 eV, the mean ε₂ of the transitions between bands has a local peak of 6.0 at 5.3 eV. For light polarised across c, the ε₂ of the transitions between bands is already over 1 at 0.3 eV, the lowest energy that is looked at, so no onset is given. A clear window, in which it stays under 1 just above the plasmon, is looked for only where the plasmon lies under 5 eV.", "At 633 nm, by axis, ε is −11 + 6.3i across c and −8.8 + 12i along c. Depending on the polarisation, it reflects 75% across c and 64% along c, a contrast of 11 points.", "Between 0.5 and 5 eV, a small sphere of it in water absorbs with its most prominent peak at 3.16 eV, where its cross-section for each volume is 61 μm² per μm³ and ε is −1.4 + 4.3i. The sphere's plasmon needs ε₁ near −3.5 and a small ε₂.", "From 6.04 eV to 6.34 eV, ε₁ is negative for one polarisation and positive for another, and that is the widest of several such stretches. But to count as hyperbolic it has to be larger in size than ε₂ in both, and no such range is 0.05 eV wide. Within that stretch it comes nearest at 6.24 eV, where ε is −1.0 + 5.5i across c and 0.49 + 5.2i along c."]}, "run_times": {"this_property": ["r²SCAN single point with independent-particle optics (10 atoms, 324 k-points, 162-point k-mesh for the optics, 183 bands, k·p interpolation between the k-points): 2.5 min on 4 vCPUs (AMD EPYC)."]}}